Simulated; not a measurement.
{"formula": "LaPdIn2", "space_group": "Cmcm", "property": "surface energy and work function", "of": {"face": "(0 0 1)", "terminations": ["In, with In at 0.77 Å beneath it as cut", "LaPd, with In at 1.50 Å beneath it as cut"]}, "method": {"name": "r²SCAN on a slab", "program": "dft", "known_error": "In our r²SCAN tests, work functions were 0.2 eV too low on average and up to 0.7 (37 faces of 16 crystals), and five elements' mean surface energies within 21% of measurement; compounds' are untested."}, "notes": ["The surface stress is rough: in our test on one face of a metal, it went from 0.8 to 1.9 N/m with the mesh and the thickness.", "The cut breaks 19.7 La–In (3.33 to 3.63 Å), 11.8 Pd–In (2.81 to 2.87 Å) and 3.9 In–In (2.99 Å) bonds per nm², for the two new faces together.", "The slab's two sides differ, so its energy and stress are their means, and any pair of numbers is in the order of the terminations.", "The slab is bare and stoichiometric. A learned potential (PET-OMat) chose its cut and starting positions, from which r²SCAN relaxed it, with its middle held. A reconstruction may have been missed, and no other thickness was tried."], "caution": "The crystal's structure or ground state is in some doubt; see the notes after the results.", "structure": {"cell": {"a": 4.679, "b": 10.833, "c": 7.528}, "sites": [["La", "4c", 0, 0.0755, 0.25], ["Pd", "4c", 0, 0.7941, 0.25], ["In", "8f", 0, 0.3596, 0.0512]], "relaxed_in": "r²SCAN", "starting_structure": "a measured one from the Crystallography Open Database", "slab": {"atoms": 16, "thickness_A": 15.1, "surface_cell": {"a": 4.68, "b": 5.9, "gamma": 66.6}}}, "values": {"mean_surface_energy_J_per_m2": 1.12, "work_function_eV": [4.08, 2.77], "mean_tensile_surface_stress_averaged_over_directions_N_per_m": 0.7, "outer_atoms_move_out_from_slab_middle_A": [{"In": -0.11}, {"La": -0.08, "Pd": -0.31}]}, "ground_state": {"method": "r²SCAN", "program": "dft", "energy_above_hull_meV_per_atom": 4, "magnetic_order": "none"}, "notes_on_the_results": {"notes": ["Another cut of this face gives 1.06 J/m², as the mean of its two sides.", "Another cut of this face gives 1.06 J/m².", "The remaining notes are on the crystal's structure and ground state.", "Learned potentials relaxed some other structures of this formula and put them higher, and DFT didn't calculate them, so one may still be lower."]}, "run_times": {"this_property": ["The learned potential PET-OMat, first guess at the structure, which DFT may not use (8 atoms): 8 s on 4 vCPUs (AMD EPYC).", "The learned potential PET-OMat, screening and relaxations of candidate slabs, 3 runs (at most 112 atoms): from 46 s (1 face) to 4.1 min (13 faces) on 16 vCPUs (AMD EPYC), summing to 5.8 min.", "r²SCAN relaxation in a fixed cell, 5 runs (cell with vacuum): from 29 s (16 atoms, 64 k-points, 5 steps) to 1.9 min (32 atoms, 35 k-points, 6 steps) on 16 vCPUs (AMD EPYC), summing to 4.8 min.", "r²SCAN single point, 9 runs: from 18 s (8 atoms, 1,296 k-points) to 2.1 min (32 atoms, 70 k-points, cell with vacuum) on 16 vCPUs (AMD EPYC), summing to 6.6 min.", "Together these used 4.6 vCPU-hours.", "These runs were for 5 cuts of its faces together."]}}